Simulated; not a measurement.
{"formula": "Sr6BiAl(BO3)6", "space_group": "R-3", "property": "band gap under pressure", "method": {"name": "r²SCAN, from cells of slightly less and more volume with the shape and atoms relaxed, at 0 K", "program": "dft", "known_error": "In our tests of r²SCAN on nine mostly stiff crystals without moments, the gap's dE/d ln V was on average 1.0 eV from the measured one and its dE/dP 7 meV per GPa, though a soft crystal's error per GPa can be many times that."}, "notes": ["The slopes leave out spin–orbit coupling, which can change them.", "The remaining notes are on the crystal's structure and ground state.", "With spin–orbit coupling a gap in r²SCAN is usually too narrow, so it needn't be nearer the real one than the gap without."], "caution": "Some of these results are doubtful; see the notes after them.", "values": {"gap_slope_with_pressure_meV_per_GPa": 9.6, "gap_slope_with_log_volume_eV": -0.84, "least_direct_gap_slope_with_log_volume_eV": -1.69, "hydrostatic_bulk_modulus_GPa": 87.3}, "structure": {"cell": {"a": 12.234, "c": 9.146}, "sites": [["Sr", "18f", 0.0419, 0.472, 0.3039], ["Bi", "3a", 0, 0, 0], ["Al", "3b", 0, 0, 0.5], ["B", "18f", 0.0572, 0.1914, 0.2471], ["O", "18f", 0.0073, 0.2619, 0.1965], ["O", "18f", 0.0322, 0.866, 0.1572], ["O", "18f", 0.0386, 0.1485, 0.3896]], "relaxed_in": "r²SCAN", "starting_structure": "a calculated one from the Materials Cloud three-dimensional crystals database, as copied in the data set Massive Atomic Diversity"}, "ground_state": {"method": "r²SCAN", "program": "dft", "energy_above_hull_meV_per_atom": 0, "band_gap_eV": 4.77, "band_gap_with_spin_orbit_eV": 3.72, "magnetic_order": "none"}, "notes_on_the_results": {"notes": ["With 2% less and more volume (steps of 0.02 in ln V), and the shape and atoms relaxed, the pressure changes by +1.86 and −1.64 GPa, which is a bulk modulus of 87.3 GPa. Each 1% of volume changes a by 0.41% and c by 0.18%.", "The r²SCAN gap changes by +15 meV when squeezed and by −19 meV when stretched, so dE/d ln V is −0.84 eV and dE/dP is 9.6 meV per GPa.", "The least direct gap changes by +32 meV when squeezed and by −35 meV when stretched, so its dE/d ln V is −1.69 eV and its dE/dP is 19.4 meV per GPa.", "A slope of under 1 eV in the volume is within the method's error, so even its sign is unsure.", "The remaining notes are on the crystal's structure and ground state.", "Without spin–orbit coupling, a wide gap in r²SCAN of an oxide of Bi is typically within about 10% of the measured edge of absorption."]}, "run_times": {"this_property": ["r²SCAN relaxation in a fixed cell, 5 runs (32 atoms, 100 k-points): from 16 s (3 steps) to 30 s (6 steps) on 16 vCPUs (AMD EPYC), summing to 1.9 min.", "r²SCAN single point with band energies, 3 runs (32 atoms, 3×3×3 k-mesh): from 7 s (bands at 17 k-points) to 8 s (bands at 31 k-points) on 16 vCPUs (AMD EPYC), summing to 23 s.", "Together these used 37 vCPU-minutes."]}}